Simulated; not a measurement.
{"formula": "C17H15BrO3S", "space_group": "P-1", "property": "electric field gradients and quadrupole couplings", "method": {"name": "r²SCAN+rVV10", "program": "dft", "known_error": "In our tests on 74 crystals, 83 quadrupole couplings of various elements lay typically 10% from the measured ones, and within 25% four times in five, though small ones can be far off."}, "notes": ["The gradients are for atoms at rest. Vzz is the tensor's principal value of largest size. A coupling is the size of eQVzz/h, for the isotope's tabulated quadrupole moment Q (Stone, IAEA, INDC(NDS)-0833, 2021). A site's number counts its element's sites in the structure's order.", "Our tests had no ²H. Where water or a CH₃, NH₃ or NH₄ group turns, a measured coupling is an average, and can be far smaller.", "The remaining notes are on the crystal's structure and ground state.", "In a crystal of molecules, the gap in r²SCAN+rVV10 was typically 35 to 45% narrower than by G₀W₀ in our tests."], "caution": "Some of these results are doubtful; see the notes after them.", "structure": {"cell": {"a": 7.902, "b": 9.808, "c": 9.97, "alpha": 78.73, "beta": 78.93, "gamma": 77.73}, "sites": [["C", "2i", 0.0292, 0.2943, 0.3944], ["C", "2i", 0.0725, 0.5625, 0.6371], ["C", "2i", 0.0966, 0.186, 0.3202], ["C", "2i", 0.1678, 0.1227, 0.5342], ["C", "2i", 0.1884, 0.072, 0.4094], ["C", "2i", 0.2168, 0.1141, 0.7779], ["C", "2i", 0.237, 0.0496, 0.6507], ["C", "2i", 0.25, 0.3839, 0.9725], ["C", "2i", 0.269, 0.2498, 0.0514], ["C", "2i", 0.2785, 0.6027, 0.1944], ["C", "2i", 0.2844, 0.9366, 0.3973], ["C", "2i", 0.3326, 0.9147, 0.6373], ["C", "2i", 0.3544, 0.8626, 0.5133], ["C", "2i", 0.3967, 0.4319, 0.8929], ["C", "2i", 0.4206, 0.7868, 0.0266], ["C", "2i", 0.4338, 0.1638, 0.0528], ["C", "2i", 0.4373, 0.6527, 0.1082], ["H", "2i", -0.0052, 0.4829, 0.6371], ["H", "2i", 0.0907, 0.185, 0.794], ["H", "2i", 0.1148, 0.547, 0.7372], ["H", "2i", 0.1219, 0.4502, 0.9725], ["H", "2i", 0.188, 0.5463, 0.558], ["H", "2i", 0.1723, 0.6224, 0.1333], ["H", "2i", 0.2241, 0.0335, 0.8697], ["H", "2i", 0.2309, 0.6601, 0.2822], ["H", "2i", 0.3198, 0.1762, 0.7684], ["H", "2i", 0.3029, 0.8927, 0.303], ["H", "2i", 0.3071, 0.49, 0.2352], ["H", "2i", 0.2918, 0.8528, 0.027], ["H", "2i", 0.3899, 0.85, 0.7242], ["H", "2i", 0.3814, 0.537, 0.832], ["H", "2i", 0.4474, 0.0589, 0.1139], ["O", "2i", 0.0711, 0.7163, 0.8897], ["O", "2i", 0.0702, 0.2568, 0.5247], ["O", "2i", 0.1035, 0.0383, 0.1345], ["S", "2i", 0.0826, 0.185, 0.1484], ["Br", "2i", 0.492, 0.6785, 0.5033]], "relaxed_in": "r²SCAN+rVV10", "starting_structure": "a measured one from the Crystallography Open Database"}, "values": {"sites": {"C1": {"Vzz_1e21_V_per_m2": -3.7, "asymmetry": 0.27}, "C2": {"Vzz_1e21_V_per_m2": 1.26, "asymmetry": 0.4}, "C3": {"Vzz_1e21_V_per_m2": 1.15, "asymmetry": 0.21}, "C4": {"Vzz_1e21_V_per_m2": -3.36, "asymmetry": 0.95}, "C5": {"Vzz_1e21_V_per_m2": 1.9, "asymmetry": 0.68}, "C6": {"Vzz_1e21_V_per_m2": 1.02, "asymmetry": 0.33}, "C7": {"Vzz_1e21_V_per_m2": 2.6, "asymmetry": 0.15}, "C8": {"Vzz_1e21_V_per_m2": 3.1, "asymmetry": 0.18}, "C9": {"Vzz_1e21_V_per_m2": -2.06, "asymmetry": 0.1}, "C10": {"Vzz_1e21_V_per_m2": 0.69, "asymmetry": 0.49}, "C11": {"Vzz_1e21_V_per_m2": 1.78, "asymmetry": 0.33}, "C12": {"Vzz_1e21_V_per_m2": 1.94, "asymmetry": 0.26}, "C13": {"Vzz_1e21_V_per_m2": -3.34, "asymmetry": 0.9}, "C14": {"Vzz_1e21_V_per_m2": 2.83, "asymmetry": 0.06}, "C15": {"Vzz_1e21_V_per_m2": 2.95, "asymmetry": 0.05}, "C16": {"Vzz_1e21_V_per_m2": 2.97, "asymmetry": 0.18}, "C17": {"Vzz_1e21_V_per_m2": 3.5, "asymmetry": 0.21}, "H1": {"Vzz_1e21_V_per_m2": 2.79, "asymmetry": 0.03, "isotope": "2H", "quadrupole_coupling_size_MHz": 0.193, "highest_NQR_line_MHz": 0.146}, "H2": {"Vzz_1e21_V_per_m2": 2.82, "asymmetry": 0.05, "isotope": "2H", "quadrupole_coupling_size_MHz": 0.195, "highest_NQR_line_MHz": 0.149}, "H3": {"Vzz_1e21_V_per_m2": 2.84, "asymmetry": 0.03, "isotope": "2H", "quadrupole_coupling_size_MHz": 0.196, "highest_NQR_line_MHz": 0.148}, "H4": {"Vzz_1e21_V_per_m2": 2.94, "asymmetry": 0.04, "isotope": "2H", "quadrupole_coupling_size_MHz": 0.203, "highest_NQR_line_MHz": 0.154}, "H5": {"Vzz_1e21_V_per_m2": 2.79, "asymmetry": 0.04, "isotope": "2H", "quadrupole_coupling_size_MHz": 0.193, "highest_NQR_line_MHz": 0.146}, "H6": {"Vzz_1e21_V_per_m2": 2.75, "asymmetry": 0.03, "isotope": "2H", "quadrupole_coupling_size_MHz": 0.19, "highest_NQR_line_MHz": 0.144}, "H7": {"Vzz_1e21_V_per_m2": 2.85, "asymmetry": 0.04, "isotope": "2H", "quadrupole_coupling_size_MHz": 0.197, "highest_NQR_line_MHz": 0.15}, "H8": {"Vzz_1e21_V_per_m2": 2.75, "asymmetry": 0.04, "isotope": "2H", "quadrupole_coupling_size_MHz": 0.19, "highest_NQR_line_MHz": 0.144}, "H9": {"Vzz_1e21_V_per_m2": 2.75, "asymmetry": 0.03, "isotope": "2H", "quadrupole_coupling_size_MHz": 0.19, "highest_NQR_line_MHz": 0.144}, "H10": {"Vzz_1e21_V_per_m2": 2.89, "asymmetry": 0.07, "isotope": "2H", "quadrupole_coupling_size_MHz": 0.2, "highest_NQR_line_MHz": 0.153}, "H11": {"Vzz_1e21_V_per_m2": 2.79, "asymmetry": 0.05, "isotope": "2H", "quadrupole_coupling_size_MHz": 0.193, "highest_NQR_line_MHz": 0.147}, "H12": {"Vzz_1e21_V_per_m2": 2.79, "asymmetry": 0.08, "isotope": "2H", "quadrupole_coupling_size_MHz": 0.193, "highest_NQR_line_MHz": 0.149}, "H13": {"Vzz_1e21_V_per_m2": 2.88, "asymmetry": 0.09, "isotope": "2H", "quadrupole_coupling_size_MHz": 0.199, "highest_NQR_line_MHz": 0.154}, "H14": {"Vzz_1e21_V_per_m2": 2.84, "asymmetry": 0.07, "isotope": "2H", "quadrupole_coupling_size_MHz": 0.196, "highest_NQR_line_MHz": 0.15}, "H15": {"Vzz_1e21_V_per_m2": 2.85, "asymmetry": 0.06, "isotope": "2H", "quadrupole_coupling_size_MHz": 0.197, "highest_NQR_line_MHz": 0.151}, "O1": {"Vzz_1e21_V_per_m2": 11.9, "asymmetry": 0.21, "isotope": "17O", "quadrupole_coupling_size_MHz": 7.36, "highest_NQR_line_MHz": 2.19}, "O2": {"Vzz_1e21_V_per_m2": 14.1, "asymmetry": 0.28, "isotope": "17O", "quadrupole_coupling_size_MHz": 8.7, "highest_NQR_line_MHz": 2.57}, "O3": {"Vzz_1e21_V_per_m2": 11.9, "asymmetry": 0.25, "isotope": "17O", "quadrupole_coupling_size_MHz": 7.34, "highest_NQR_line_MHz": 2.17}, "S": {"Vzz_1e21_V_per_m2": 1.57, "asymmetry": 0.37, "isotope": "33S", "quadrupole_coupling_size_MHz": 2.64, "highest_NQR_line_MHz": 1.35}, "Br": {"Vzz_1e21_V_per_m2": 72.7, "asymmetry": 0.06, "Vzz_axis": "towards a neighbouring C", "isotope": "79Br", "quadrupole_coupling_size_MHz": 543, "highest_NQR_line_MHz": 272}}}, "ground_state": {"method": "r²SCAN+rVV10", "program": "dft", "energy_above_hull_meV_per_atom": 208, "magnetic_order": "none"}, "notes_on_the_results": {"notes": ["By Löwdin's projections, Br's p orbital along the axis of Vzz holds 1.22 electrons, and the two across it 1.95 each on average. These counts move charge from anions to cations, so they compare only between sites with like neighbours, and to about 0.03 electron. In our tests such counts followed large changes of a gradient, but not always those of about 10%.", "Where the asymmetry is near 1, Vzz's sign and axis say little."]}, "run_times": {"this_property": ["r²SCAN+rVV10 single point with electric field gradients (74 atoms, 60 k-points): 30 s on 16 vCPUs (Intel Xeon).", "r²SCAN+rVV10 single point (74 atoms, 60 k-points): 35 s on 16 vCPUs (AMD EPYC).", "Together these used 17 vCPU-minutes."]}}